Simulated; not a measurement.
{"formula": "Ga2S3", "space_group": "Cmc2_1", "property": "spin–orbit splittings at the band edges", "method": {"name": "r²SCAN with spin–orbit coupling", "program": "dft", "known_error": "In our tests on 11 semiconductors with no atom heavier than tellurium, r²SCAN's split-off energies were typically 5% under the measured ones (in Carrier and Wei, arXiv:cond-mat/0403409), while its gaps are usually too narrow, and its spin splittings have had only one test against measurement (Sakano et al., arXiv:1205.3005)."}, "notes": ["The bands, and so the gap, were made self-consistent with spin–orbit coupling, with no atom moved.", "Coordinates of k are in the reciprocal axes of the conventional cell.", "The remaining notes are on the crystal's structure and ground state.", "The gap in r²SCAN+rVV10 is typically 20 to 30% too narrow, by our tests."], "caution": "The crystal's structure or ground state is in some doubt; see the notes after the results.", "structure": {"cell": {"a": 3.632, "b": 18.583, "c": 5.93}, "sites": [["Ga", "4a", 0, 0.1191, 0], ["Ga", "4a", 0, 0.3314, 0.0551], ["S", "4a", 0, 0.1081, 0.3742], ["S", "4a", 0, 0.2259, 0.8], ["S", "4a", 0, 0.4327, 0.3348]], "relaxed_in": "r²SCAN+rVV10", "starting_structure": "a calculated one from the Alexandria database"}, "values": {"r²SCAN_gap_without_the_coupling_eV": 2.09, "r²SCAN_gap_with_the_coupling_eV": 2.09, "valence_top_at": "near k = (0.14, 0.39, 0)", "conduction_bottom_at": "Γ", "valence_spin_splitting_meV": 10, "conduction_spin_splitting_meV": 0, "conduction_spin_splitting_coefficient_α_eV_Å": "under 0.05"}, "measured": ["Measured on Ga2S3 (monoclinic, Cc): band gap 3.05 eV (single crystal, 300 K, thermoreflectance).", "Measured on Ga2S3 (Cc): band gap 3.2 eV."], "ground_state": {"method": "r²SCAN+rVV10", "program": "dft", "energy_above_hull_meV_per_atom": 65, "magnetic_order": "none"}, "notes_on_the_results": {"notes": ["Without the coupling, neither edge is a threefold level that lies clear of the other bands, so no split-off energy is given.", "Spins at the valence edge: the band's two branches lie 9.9 meV apart. The edge is a valley away from the k-points at which time reversal makes them meet, so it has no linear coefficient. Of such points the band comes nearest to the edge at Γ, 57 meV lower, near which its branches part by 2αk, with α of 0.08 eV Å along [0 1 0] and next to nothing across it.", "Spins at the conduction edge: the band's two branches lie within 1 meV of each other. Near Γ they have no splitting that is linear in k, or one with a coefficient under 0.05 eV Å. The fit gives about 0.016, which is too small to be resolved here.", "The remaining notes are on the crystal's structure and ground state.", "The crystal lies 65 meV per atom above another structure of this formula, a measured one (COD 8101056) in space group Cc."]}, "run_times": {"this_property": ["r²SCAN single point, 2 runs (10 atoms): 8 s (60 k-points) and 17 s (240 k-points) on 4 vCPUs (AMD EPYC).", "r²SCAN single point with band energies, 2 runs (10 atoms, 60 k-points): 11 s (bands at 21 k-points) and 19 s (bands at 63 k-points) on 4 vCPUs (AMD EPYC).", "r²SCAN+SOC single point with band energies (10 atoms, 60 k-points, with a search for the band edges over many further k-points): 27 s on 16 vCPUs (AMD EPYC).", "Together these used 11 vCPU-minutes."]}}